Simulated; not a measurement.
{"formula": "Na2PdSe2", "space_group": "Cmc2_1", "property": "dielectric response", "method": {"name": "r²SCAN perturbation theory, at 0 K", "program": "dft", "known_error": "In our tests against measurements, in r²SCAN, electronic permittivities over 5, in transition metals' compounds, were typically 16% too high (12 crystals), and static ones under 20 in those compounds were 13% off (10, mostly measured at room temperature)."}, "notes": ["In our tests on crystals that have gaps under 1.5 eV and no Pb or Bi, the electronic permittivity was up to 40% off.", "The indices and the reflectance, at normal incidence, hold well below the gap and above the vibrations, and the polarisability is by Clausius and Mossotti's relation. A single permittivity is a mean over directions, and the single index and the reflectance follow from the mean electronic permittivity. The principal indices are listed lowest first, and the birefringence is their spread.", "Tensors have x along a and y in the plane of a and b, and a Born tensor is that of the atom at its site's listed position, with a row for each direction of the field. An element's sites are numbered in the structure's order.", "The listed frequencies are harmonic, at Γ and transverse, with each degenerate set given once. Stability away from Γ wasn't calculated.", "The static permittivity is for a cell that keeps its shape, so it leaves out any part from a piezoelectric strain."], "caution": "Some of these results are doubtful; see the notes after them.", "values": {"static_permittivity": 12.5, "electronic_permittivity": 7.27, "ionic_permittivity": 5.2, "refractive_index": 2.7, "principal_refractive_indices": [2.217, 2.482, 3.278], "birefringence": 1.061, "reflectance_below_the_gap": 0.211, "electronic_polarisability_Å3_per_formula_unit": 18.2, "static_permittivity_tensor": [[17.3, 0, 0], [0, 8.03, 0], [0, 0, 12.1]], "electronic_permittivity_tensor": [[10.7, 0, 0], [0, 4.92, 0], [0, 0, 6.16]], "born_charges_e": [{"site": "Na1", "mean": 1.15, "tensor": [[0.98, 0, 0], [0, 1.39, 0.32], [0, -0.03, 1.09]]}, {"site": "Na2", "mean": 1.31, "tensor": [[1.23, 0, 0], [0, 1.32, -0.22], [0, 0.12, 1.36]]}, {"site": "Pd", "mean": 0.68, "tensor": [[2.65, 0, 0], [0, -0.49, -0.52], [0, -0.49, -0.11]]}, {"site": "Se1", "mean": -1.57, "tensor": [[-2.43, 0, 0], [0, -1.1, 0.09], [0, -0.03, -1.16]]}, {"site": "Se2", "mean": -1.58, "tensor": [[-2.43, 0, 0], [0, -1.12, 0.15], [0, 0.03, -1.19]]}], "infrared_active_frequencies_cm-1": [43, 62, 63, 79, 99, 103, 110, 111, 126, 139, 147, 152, 163, 164, 169, 181, 190, 205, 212, 230, 234, 237], "permittivity_that_each_adds": [0.02, 0.0, 0.21, 0.01, 0.99, 1.52, 0.08, 0.63, 0.03, 0.04, 0.05, 0.01, 0.59, 0.03, 0.0, 0.04, 0.21, 0.08, 0.02, 0.56, 0.06, 0.02], "other_optical_frequencies_cm-1": [26, 94, 111, 169, 231], "highest_polar_longitudinal_frequency_cm-1": 249}, "structure": {"cell": {"a": 3.711, "b": 10.707, "c": 11.319}, "sites": [["Na", "4a", 0, 0.0634, 0], ["Na", "4a", 0, 0.3242, 0.2205], ["Pd", "4a", 0, 0.3648, 0.8788], ["Se", "4a", 0, 0.0468, 0.2592], ["Se", "4a", 0, 0.2225, 0.4998]], "relaxed_in": "r²SCAN", "starting_structure": "a calculated one from the Materials Project"}, "ground_state": {"method": "r²SCAN", "program": "dft", "energy_above_hull_meV_per_atom": 0, "magnetic_order": "none"}, "notes_on_the_results": {"notes": ["The k-mesh may be coarse for the vibrations. It wasn't refined further, since a small error in their forces would change the static permittivity by under 4%.", "The least direct gap is only 1.41 eV in r²SCAN, whose gaps are usually too narrow, so the electronic permittivity and the figures that grow with it may be too large. In our tests r²SCAN's ε∞ was 7% above measurement in GaAs, but 29% in Cu₂O, whose band edge has d states.", "Of the 5.20 that the ions add to the mean permittivity, 1.52 comes from the vibration at 103 cm⁻¹ (kinetic energy 87% Na), 0.99 from that at 99 cm⁻¹ (93% Na) and 0.63 from that at 111 cm⁻¹ (87% Na). The lowest vibration that adds 0.1 or more is at 63 cm⁻¹ (78% Se and 20% Na), and adds 0.21. The polar vibrations' mean frequency, weighted by what each adds and taken over inverse squares, is 113 cm⁻¹.", "The lowest optical vibration's kinetic energy is 53% Se, 37% Pd and 10% Na, and the highest one's 53% Pd and 46% Se.", "The remaining notes are on the crystal's structure and ground state.", "An estimate puts this formula's other structure higher. It rests on a stored DFT result in the DFT code's r²SCAN+rVV10, shifted by a fit to the scale of the DFT code's r²SCAN. Only the shift depends on a structure that a learned potential relaxed.", "At its size, the gap in r²SCAN is typically 20 to 40% too narrow, by our tests, and can be under half the real one."]}, "run_times": {"this_property": ["r²SCAN DFPT Γ-point phonons, permittivity and Born charges with their ground state (10 atoms, 96 k-points, further k-points of its own for the field's response): 48 s on 16 vCPUs (AMD EPYC)."]}}